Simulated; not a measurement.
{"what": "Modifying a surface, as before an etch: N replaced by 3 F, on a rearranged form of bare β-Si₃N₄(0001)", "coverage": "1 exchange in the cell, which is 0.7 per nm², or 1/3 for each (1×1) cell of the unreconstructed face", "series": "The coverage changes, through 1, 2, 3, 4, 6 and 8 in the cell.", "method": "Plane-wave PAW DFT in our DFT code, with a smooth cutoff centred on 570 eV, a Γ-centred 2×2 mesh, a dipole correction, and Gaussian smearing of 0.02 eV, extrapolated to zero. Slabs and gases were relaxed in r²SCAN+rVV10. RPBE, rev-vdW-DF2 and HSE06 are single points on the r²SCAN+rVV10 structures and lattice, and of those only rev-vdW-DF2 has dispersion. The cell keeps the untreated lattice, so a modified layer can be strained. Energies have no zero-point, thermal or spin–orbit terms, and none is a barrier. Each slab's energy had a search for lower electronic states, spin-polarised ones included (a lighter one in HSE06). Each gas is the lowest of a few shapes, in each functional's own lowest spin, which needn't be the measured ground state.", "starting_surface": "H₁₈N₆₀Si₄₅, over 149.9 Å². The slab was cut from the bulk crystal, with five atomic planes. Its lowest layers are held at the bulk's places, and their cut bonds are capped with H. Its top was annealed with the learned potential PET-MAD-S 1.6, and r²SCAN+rVV10 then chose among several forms. This is the cleaved face, whose threefold Si and twofold N atoms have states in the gap. The crystal's own narrow channels run straight through the slab, to its held back. All that, and any count in its name, describes the surface as it was first made. A further search with nothing added, on learned potentials and then in DFT, found a rearranged form, which is the start here. Its energy against the first, in eV a cell, is -1.51 in r²SCAN+rVV10, -1.93 in RPBE and -1.71 in rev-vdW-DF2. Back bonds broken: 3 Si–N. New ones: 9 Si–N. Pairs of tetrahedra that share an edge, which may be unusually reactive: 9, against 0 at first. Atoms other than H, N, O, S and halogens that lie over 1.2 Å from the first places that they best match: 3 Si (up to 2.2 Å). A real surface needn't have this form.", "search": "Basin hopping with short anneals, on the learned potentials PET-MAD-XS and PET-MAD-S (1.6), which have no spin, tried 4,579 structures, with the added atoms on the surface, in its bonds and beneath it. The lowest from a search that began on the surface as it was first made was a start and a candidate too. The lowest structures with other added elements were also tried here, first on a learned potential. The surface's own atoms could move, but none was added or lost beyond the exchange, which fixes only the net composition. A structure didn't count if a molecule had come off, if two like added atoms had bonded, if one lay among the held atoms, or if it stood over 6 Å above the starting top. DFT calculated 18 of them and relaxed 10, with PET-MAD-S choosing the optimiser's steps. The lowest in this cell needn't be the real surface's form, nor one that it can reach.", "known_errors": "This surface's values haven't been checked against measurements. On elemental metals, r²SCAN+rVV10 overbound 14 measured adatoms by a mean 12% of their bonds (0.41 eV), and RPBE erred by 5%. Against nine measured enthalpies of reactions among main-group gases, the bare electronic energies were off by a mean 2% (0.16 eV) in r²SCAN+rVV10, 8% in RPBE, 5% in rev-vdW-DF2 and 2% in HSE06. Against four of tungsten's fluorides, which also lack spin–orbit coupling, r²SCAN+rVV10 overbound by a mean 7% (0.9 eV). Removal energies haven't been checked against measurements, and aren't etch rates. They can jump by several eV between coverages, with how well the hole heals. Of about 1,600 whose remaining atoms another calculation also reached, a fifth were over 10% lower with the rest in its lowest known form. RPBE's removal energies can be far below the others'. In one test each on Si, TiN and HfO₂, relaxing the slabs in RPBE at its own volume raised them by 1, 5 and 19% (up to 0.65 eV), which closed under a fifth of that difference. A second search, twice as hard and from another seed, ended over 0.05 eV a cell above or below the first in 3 of 78 plain overlayers, and in 33 of 76 rebuilt layers. Those 33 differed by a median 3% of the mean reaction energy (0.04 eV), and four by over 10%. On the same structures and one k-point, VASP differed from our DFT code by a mean 0.7% in both 173 reaction energies (0.01 eV) and 100 removal energies (0.03 eV). Lower structures can still have been missed. A rebuilt layer's shift of levels depends on the structure that its search ended in, which all the methods share. In 76 such layers a second search moved it by a mean 22% (0.24 eV) in r²SCAN+rVV10, and by up to 2 eV, with a change of sign. It moved 78 plain overlayers' shifts by a mean 4%, and seven of those by 0.05 to 0.5 eV.", "lowest_structure_in_r²SCAN+rVV10": "Back bonds broken in the cell, besides those of the atoms that were exchanged: 2. Added atoms that lie beneath a neighbour: 0. Atoms other than H, N, O, S and halogens that lie over 1.2 Å from the starting places that they best match: 1 Si (up to 1.5 Å). New bonds among the surface's own atoms: 1 Si–N.", "reaction_energies_eV (negative is downhill)": [{"reaction": "N(surface) + 3 HF(g) → 3 F(surface) + NH₃(g)", "mean_from_the_starting_surface": {"r²SCAN+rVV10": -8.34, "RPBE": -7.04, "rev-vdW-DF2": -7.42, "HSE06": -7.96}, "methods_on_its_sign": "they agree"}, {"reaction": "N(surface) + 3/2 F₂(g) → 3 F(surface) + 1/2 N₂(g)", "mean_from_the_starting_surface": {"r²SCAN+rVV10": -15.78, "RPBE": -14.33, "rev-vdW-DF2": -14.71, "HSE06": -15.58}, "methods_on_its_sign": "they agree"}], "the_modified_layer": {"about": "All in r²SCAN+rVV10, as means over each group. For the surface's own atoms, two numbers are the values before and after the modification. Bonds are judged by distance. A back bond joins two of the starting surface's atoms, other than H and terminal groups, and counts as broken once it's 25% longer or another atom has gone into it. ICOHP (more negative for a stronger covalent bond, and not a bond energy) and the bond order ICOBI come from our DFT code's own, still provisional projection, and compare only between bonds of the same elements. Bader's charges are left out where their basins are in doubt. Löwdin's depend on the projection, and show only trends.", "added_atoms": [{"atoms": "3 F, bonded to 1 Si", "height_over_those_Å": 1.28, "Bader_charge_e": -0.87, "Löwdin_charge_e": -0.46, "F–Si": {"length_Å": 1.574, "ICOHP_eV": -8.98, "ICOBI": 0.68}}], "lowest_and_highest_added_atom_over_the_starting_top_Å": [0.76, 0.86], "mean_distance_to_the_nearest_like_added_atom_Å": {"F": 4.82}, "the_surface's_atoms": [{"atoms": "3 Si, bonded to 1 F of the added atoms", "rise_Å": 0.33, "Bader_charge_e": [3.07, 3.25], "change_of_Löwdin_charge_e": 0.2, "back_bonds_an_atom": {"before": 3.7, "kept": 2.7, "broken": 0.7, "lost_in_the_exchange": 0.3, "new": {"N": 0.3}}, "kept_back_bonds": {"to": "N", "length_Å": [1.767, 1.73], "ICOHP_eV": [-7.76, -8.07], "ICOBI": [0.817, 0.794]}}], "broken_back_bonds_in_the_cell": 2}, "levels_eV": {"about": "The edges are the highest filled and lowest empty levels on the mesh, from the vacuum over the top face. The whole slab's are often states of its untreated back, so the upper half's take only levels with a third or more of their weight above about the starting slab's middle, and can jump by 1 eV or more as a level crosses that share. They are a thin slab's, which may be surface states, and aren't the bulk's ionisation energy or electron affinity.", "edges": {"r²SCAN+rVV10": {"before": {"whole_slab": [-6.38, -3.11], "upper_half": [-6.38, -3.11]}, "after": {"whole_slab": [-6.66, -3.46], "upper_half": [-6.66, -3.46]}}, "HSE06": {"before": {"whole_slab": [-6.97, -2.82], "upper_half": [-6.97, -2.82]}, "after": {"whole_slab": [-7.27, -3.18], "upper_half": [-7.27, -3.18]}}}, "rise_of_the_vacuum_level_over_the_held_atoms'_potential": {"r²SCAN+rVV10": 0.27, "RPBE": 0.27, "rev-vdW-DF2": 0.26, "HSE06": 0.3}}, "other_structures": {"others_that_r²SCAN+rVV10_relaxed_to_within_0.01_to_0.2_eV_a_cell": 1, "some_with_other_sites_or_bonds (which needn't be the next lowest)": [{"r²SCAN+rVV10_energy_above_this_one_eV_a_cell": 1.78, "added_atoms": "3 F bonded to 1 Si. Broken bonds of the surface's own: 0."}]}, "structure": {"about": "Relaxed in r²SCAN+rVV10, in Cartesian Å, and without its 60 deepest atoms.", "cell": [[13.158, 0.0, 0.0], [-6.579, 11.395, 0.0], [0.0, 0.0, 27.0]], "added": ["F 1.87 1.71 10.35", "F 8.32 5.66 10.30", "F 7.14 1.23 10.25"], "others": ["N -3.81 8.26 9.47", "N 2.89 4.34 9.46", "N 5.00 10.18 9.05", "N -0.69 9.29 9.03", "Si 1.26 1.13 9.03", "Si 7.65 5.03 9.02", "Si 6.94 2.18 9.01", "N 5.98 5.43 8.99", "N 1.71 6.89 8.98", "N 8.16 3.34 8.95", "N -0.39 1.62 8.93", "N 5.25 2.70 8.91", "N -4.84 10.85 8.91", "Si 4.50 4.26 8.91", "Si -2.23 8.21 8.89", "Si -5.00 9.17 8.88", "Si 1.67 5.20 8.86", "N -1.13 6.84 8.75", "Si 11.66 0.34 8.69", "Si 0.37 7.99 8.62", "N -2.16 3.92 7.83", "N 4.39 7.65 7.73", "N 4.38 0.08 7.70", "Si 5.20 9.20 7.70", "Si -1.29 5.50 7.67", "N 6.95 8.81 7.64", "N 0.40 4.91 7.64", "Si 9.22 3.71 7.59", "Si 2.66 7.46 7.58", "Si -1.18 2.50 7.56", "N 8.57 5.31 7.56", "Si -1.21 10.06 7.54", "Si 5.08 1.64 7.54", "N 2.05 1.48 7.53", "Si 5.37 6.20 7.53", "N 6.79 1.30 7.52", "N 1.60 8.81 7.52", "Si -3.89 11.27 7.49", "N 10.84 1.16 7.46", "N 4.28 4.92 7.33", "N -2.39 8.85 7.29", "N 4.69 10.01 6.17", "N -1.87 6.22 6.15", "N 8.78 2.80 6.14", "N 2.19 11.34 6.13", "Si 7.76 1.36 6.13", "Si 1.44 9.79 6.12", "N -0.22 2.41 6.12", "N 2.20 6.56 6.11", "N 6.37 6.25 6.10", "N -0.24 10.08 6.10", "Si 8.08 6.04 6.10", "Si 1.51 2.23 6.10", "N -4.45 10.42 6.09", "Si 10.47 0.17 6.09", "Si 7.76 8.95 6.09", "N 4.59 2.42 6.08", "Si 1.20 5.15 6.07", "Si -2.67 7.79 6.05", "Si 3.88 3.99 6.03", "N -4.37 7.59 6.01", "N 2.19 3.77 6.01"]}, "run_times": ["r²SCAN+rVV10 relaxation of the starting surface in our DFT code, with other functionals' single points, 2 runs (123 atoms): 472 to 1,099 s each on 16 vCPUs (AMD EPYC, Intel Xeon).", "r²SCAN+rVV10 relaxations of a gas in our DFT code, with other functionals' single points, 4 runs (2 to 4 atoms): 56 to 1,851 s each on 8 vCPUs (AMD EPYC).", "relaxations with the treatment undone, on the learned potential PET-MAD-S (1.6): 190 s on 16 vCPUs (AMD EPYC).", "HSE06 single points in our DFT code, from r²SCAN+rVV10's states, 2 runs (123 to 125 atoms): 32 to 33 s each on one H100.", "basin hopping on the learned potentials PET-MAD-XS and PET-MAD-S (1.6), 3 runs (125 atoms): 1,091 to 1,514 s each on 16 vCPUs (Intel Xeon).", "r²SCAN+rVV10 relaxations of a coverage's candidates in our DFT code, with other functionals' single points (125 atoms): 2,491 s on 16 vCPUs (AMD EPYC).", "relaxations with a learned potential, and not DFT (125 atoms): 1 s on one shared H100.", "a look for atoms to remove, on the learned potential PET-MAD-S (1.6): 3 s on 16 vCPUs (Intel Xeon)."]}